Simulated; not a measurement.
{"formula": "RbZr2(PO4)3", "space_group": "R-3c", "property": "point defect", "of": {"defect": "N on O's site", "site": ["O", "36f", 0.0548, 0.2143, 0.2009]}, "method": {"name": "r²SCAN supercell at one k-point, searched from several starting structures in PBEsol, relaxed in VASP, given its energies by single points in our DFT code, corrected for its size, and set against HSE06's band edges", "program": "VASP 6.6.1 for the supercells' structures, with our DFT code for their energies, our DFT code for the band edges and the permittivity, and pydefect 0.10.1 for the correction", "known_error": "Twenty-four acceptors' levels were 0.26 eV from measured ones on average, and mostly too deep; formation energies were 0.5 eV off for Schottky and Frenkel pairs, nearly all in halides, and a like calculation of neutral oxygen vacancies was 0.8 eV off. All those tests but the oxygen vacancies' had VASP's energies for the supercells, and not our DFT code's. The cells weren't relaxed again in our DFT code, which would usually change the energies only slightly. A capture's relaxation and emission peak are more sensitive to that."}, "notes": ["Charges from +1 to −1 were calculated, in a supercell of 108 atoms whose images lie 9.6 Å apart. There, at one mean-value k-point, away from Γ, VASP relaxed eleven defect structures with PBEsol, and then, with r²SCAN, the best at each charge that the defect held. A relaxation stops, often at its first step in the second functional, once it is predicted to gain under 4 meV more in the first or 8 meV in the second, and that gain is counted. One that runs out of steps may have up to 50 meV left. The size correction (after Kumagai and Oba) uses a static permittivity of 9.5 to 9.7 by axis. Of two sites it is on the one that is lowest at a charge of −1, by 0.04 eV in PBEsol. Its other charges were started only there, and on another site its levels may differ.", "Each charge's spin was chosen at a k-point that splits degenerate levels, and in PBEsol unless another came close there, so a higher one may be the true one. Only the nearest neighbours are listed, so longer bonds may be left out. HSE06 often makes so wide a gap too narrow, by a few tenths of an eV or, in the widest, by over 2 eV, so levels may lie further from one edge or both than is given, and one just inside the true gap may be missed. The edges' error also passes into the formation energies of charged states, and of those with a shallow or localised carrier.", "The remaining notes are on the crystal's structure and ground state.", "The gap in r²SCAN is typically 20 to 30% too narrow, by our tests."], "structure": {"cell": {"a": 8.707, "c": 24.529}, "sites": [["Rb", "6b", 0, 0, 0], ["Zr", "12c", 0, 0, 0.1511], ["P", "18e", 0.2848, 0, 0.25], ["O", "36f", 0.0262, 0.2017, 0.9004], ["O", "36f", 0.0548, 0.2143, 0.2009]], "relaxed_in": "r²SCAN", "starting_structure": "a calculated one from the Materials Cloud three-dimensional crystals database, as copied in the data set Massive Atomic Diversity"}, "values": {"host_band_gap_eV": 6.33, "stable_charges": [1, 0, -1], "transition_levels": [{"charges": "+1/0", "above_valence_band_eV": 1.63, "below_conduction_band_eV": 4.69}, {"charges": "0/-1", "above_valence_band_eV": 2.58, "below_conduction_band_eV": 3.75}], "formation_energy_with_fermi_level_at_valence_band_top_eV": {"+1": null, "0": 2.59, "-1": 5.16}, "formation_energy_with_fermi_level_in_mid_gap_eV": 2.0, "growth_for_these_energies": {"favours_the_defect": "most", "chemical_potentials_from_elements_at_0_K_eV": {"N": -1.03, "O": -3.65}, "in_equilibrium_with": ["N₂ gas at 1000 K and 1 bar", "solid Rb₂Zr(PO₄)₂ from OQMD", "solid ZrO₂ from the Materials Project", "solid RbP₇ (structure by analogy)"]}, "unpaired_electrons": {"+1": null, "0": 1, "-1": 0}, "capture_of_a_carrier": {"charge_before": 0, "captures": "electron", "zero_phonon_line_eV": 3.75, "relaxation_energy_eV": 1.57, "mean_phonon_energy_meV": 79, "huang_rhys_factor": null, "classical_barrier_to_nonradiative_capture_eV": null, "emission_peak_if_radiative_eV": 2.18, "emission_width_at_300_K_eV": 0.87}}, "ground_state": {"method": "r²SCAN", "program": "our DFT code", "energy_above_hull_meV_per_atom": 0, "magnetic_order": "none"}, "notes_on_the_results": {"notes": ["Aligned by the mean electrostatic potential, HSE06's valence-band top lies 0.81 eV below r²SCAN's, and its conduction-band bottom 0.38 eV above r²SCAN's, whose gap is 5.13 eV with the supercell's settings. Unless it is said below, a deep level stays put while those edges move, so its depth changes by that edge's shift.", "The formation energies and levels are from single points in our DFT code with r²SCAN, at the same k-point, on the structures that VASP relaxed: the perfect cell's and the defect's at charges of +1, 0 and −1. The elements' energies are our DFT code's too, as the chemical potentials are. The structures, the spins, the orbitals that decide which states count and the relaxation that follows a capture are VASP's. So are r²SCAN's own gap and band edges above, and the energy by which the perfect crystal traps a carrier, which therefore compares only roughly with the energies here.", "At a charge of −1, it has 1 P at 1.55 Å and 1 Zr at 1.96 Å, where O had 1 P at 1.53 Å and 1 Zr at 2.08 Å. At a charge of 0, with one unpaired electron and 76% of the atoms' spin on one N, it has 1 P at 1.61 Å and 1 Zr at 2.16 Å, where O had 1 P at 1.53 Å and 1 Zr at 2.08 Å. At a charge of +1, with two unpaired electrons and 74% of the atoms' spin on one N, it has 1 P at 1.67 Å and 1 Zr at 2.30 Å, where O had 1 P at 1.53 Å and 1 Zr at 2.08 Å.", "At a charge of 0 the defect can capture an electron from the conduction-band bottom, which frees 3.75 eV. The atoms then move, by 3.2 amu^½ Å in mass-weighted distance, and give 1.57 eV to phonons, so the emission peaks at 2.18 eV. Of that relaxation, 0.40 eV is the correction for the cell's size, mostly for the ions' polarisation beyond it. The motion and its forces are only those within the cell. By the forces that set off that motion, the phonons' mean energy is 79 meV. That makes the band 0.83 eV wide at half its height in the cold, and 0.87 eV at 300 K. The classical barrier to capture and the Huang–Rhys factor are too sensitive to the small forces that were left on the initial structure to be given. Any error in HSE06's gap passes into these energies. Stiff modes rule the phonons' mean energy, so a Huang–Rhys factor made from it would be a lower bound. The electron is taken from its band's edge, though by this method it first traps itself in this crystal, by 0.84 eV, which would lower the zero-phonon line by as much. In our tests in GaN, this method's emission peaks were 0.15 to 0.9 eV too low.", "N₂ and O₂ are taken as no richer than at 1000 K and 1 bar, and all else is at 0 K. With the Fermi level less than 1.16 eV below the conduction-band bottom its energy is below zero, so it would form until it had pushed the Fermi level back.", "With two or more holes, this defect may have a lower structure than the search found, since the atoms around it can then bond or move in more ways than were tried. So the values that this is likeliest to change aren't given, and the others are for the structures that were found."]}, "run_times": {"this_property": ["Our DFT code, r²SCAN single point (36 atoms, 25 k-points): 17 s on 4 vCPUs (Intel Xeon).", "Our DFT code, HSE06 single point with band energies (36 atoms, 16 k-points, bands at 2 k-points): 89 s on 16 vCPUs (AMD EPYC).", "Our DFT code, r²SCAN single point with band energies (36 atoms, 50 k-points, bands at 4 k-points): 13 s on 16 vCPUs (Intel Xeon).", "Our DFT code, r²SCAN DFPT Γ-point phonons, permittivity and Born charges with their ground state (36 atoms, 25 k-points, further k-points of its own for the field's response): 81 s on 16 vCPUs (AMD EPYC).", "pydefect, finite-size charge corrections, 12 runs: 2 to 4 s each on 4 vCPUs, summing to 36 s.", "Our DFT code, r²SCAN single point, 4 runs (108 atoms, 1 k-point): from 85 s to 3.9 min (spin-polarised) on 4 vCPUs (Intel Xeon), summing to 9.6 min.", "Its runs, timed or not, include those on the perfect crystal, and any on an element, but not those behind its hull of competing phases."]}}